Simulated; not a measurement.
{"formula": "Y2Ni3Si5", "space_group": "Ibam", "property": "surface energy and work function", "of": {"face": "(1 1 0)", "terminations": ["Si, with 2 Ni at 0.30 Å beneath it as cut", "Y, with 2 Si at 0.75 Å beneath it as cut"]}, "method": {"name": "r²SCAN on a slab", "program": "dft", "known_error": "In our r²SCAN tests, work functions were 0.2 eV too low on average and up to 0.7 (37 faces of 16 crystals), and five elements' mean surface energies within 21% of measurement; compounds' are untested."}, "notes": ["The slab has no spin, so any moment that Ni would take up at the face is left out.", "The surface stress is rough: in our test on one face of a metal, it went from 0.8 to 1.9 N/m with the mesh and the thickness.", "The cut breaks 19.4 Y–Si (2.85 to 3.11 Å), 14.6 Y–Ni (2.97 to 3.22 Å), 12.1 Ni–Si (2.27 to 2.61 Å) and 4.9 Si–Si (2.46 Å) bonds per nm², for the two new faces together.", "The slab's two sides differ, so its energy and stress are their means, and any pair of numbers is in the order of the terminations.", "The slab is bare and stoichiometric. A learned potential (PET-OMat) chose its cut and starting positions, from which r²SCAN relaxed it, with its middle held. A reconstruction may have been missed, and no other thickness was tried."], "values": {"mean_surface_energy_J_per_m2": 1.71, "work_function_eV": [4.68, 3.35], "mean_tensile_surface_stress_averaged_over_directions_N_per_m": 1.1, "outer_atoms_move_out_from_slab_middle_A": [{"Si": 0.02}, {"Y": -0.17}]}, "structure": {"cell": {"a": 9.553, "b": 11.052, "c": 5.637}, "sites": [["Y", "8j", 0.2371, 0.3693, 0], ["Ni", "4a", 0, 0, 0.25], ["Ni", "8j", 0.1136, 0.6334, 0], ["Si", "4b", 0.5, 0, 0.25], ["Si", "8g", 0, 0.236, 0.25], ["Si", "8j", 0.1503, 0.108, 0]], "relaxed_in": "r²SCAN", "starting_structure": "a calculated one from the Materials Project", "slab": {"atoms": 40, "thickness_A": 14.5, "surface_cell": {"a": 5.64, "b": 7.83, "gamma": 68.9}}}, "ground_state": {"method": "r²SCAN", "program": "dft", "energy_above_hull_meV_per_atom": 0, "magnetic_order": "none"}, "notes_on_the_results": {"notes": ["Another cut of this face gives 1.72 J/m², as the mean of its two sides."]}, "run_times": {"this_property": ["The learned potential PET-OMat, first guess at the structure, which DFT may not use (20 atoms): 12 s on 4 vCPUs (AMD EPYC).", "The learned potential PET-OMat, screening and relaxations of candidate slabs, 4 runs: from 14 s (at most 112 atoms) to 2.8 min (at most 112 atoms, 13 faces) on 16 vCPUs (Intel Xeon), summing to 5.8 min.", "r²SCAN relaxation in a fixed cell, 2 runs (cell with vacuum, 5 steps): 6 s (60 atoms, 25 k-points) and 8 s (120 atoms, 12 k-points) on one H100 GPU.", "r²SCAN relaxation in a fixed cell, 2 runs (cell with vacuum): 44 s (40 atoms, 49 k-points, 5 steps) and 6.5 min (80 atoms, 20 k-points, 6 steps) on 16 vCPUs.", "r²SCAN single point, 7 runs: from 57 s (20 atoms, 900 k-points) to 4.5 min (40 atoms, 315 k-points) on 16 vCPUs, summing to 16 min.", "r²SCAN single point (20 atoms, 686 k-points): 86 s on 4 vCPUs (Intel Xeon 6975P-C).", "Together these used 7.8 vCPU-hours and 14 s of an H100.", "These runs were for 4 cuts of its faces together."]}}